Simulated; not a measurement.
{"formula": "Zr2Pt2AlSb", "space_group": "I-42d", "property": "Seebeck coefficient against doping and temperature", "of": {"carriers": "electrons"}, "method": {"name": "Boltzmann equation at a constant relaxation time, on HSE06's bands with spin–orbit coupling, as our own script fitted them to its levels and r²SCAN's", "program": "The DFT code and BoltzTraP2 26.3.1", "known_error": "In our only tests with gaps over 1 eV in r²SCAN, on three oxides and TiCoSb, whose gaps reach 2.2 eV, it fell short of all 14 measured coefficients, typically by a third."}, "notes": ["BoltzTraP2 interpolated the bands from 110 k-points that symmetry leaves distinct, and misses further points near the edges by about 2 meV.", "In an intermetallic compound of a transition metal, HSE06 can make the gap far too wide.", "Each mass is that of one parabolic band with as many electrons and the same conductivity or Seebeck coefficient.", "The values without an axis are for grains of all orientations side by side.", "While one sign of carrier conducts, the coefficient depends on how the relaxation time changes with energy, and not on its length. The second set of values has scattering in proportion to the density of states, which in doped crystals missed measurements by more, nearly always falling short, and sometimes had the wrong sign.", "Doping only moves the Fermi level in the static crystal's bands, which is crude at 10²¹ per cm³. Phonon drag and polarons are left out, and whether the crystal can be so doped or so heated isn't calculated.", "The remaining notes are on the crystal's structure and ground state.", "In an intermetallic compound, boride, carbide or silicide of a transition metal, the gap in r²SCAN can be too wide as well as too narrow.", "With spin–orbit coupling a gap in r²SCAN is usually too narrow, so it needn't be nearer the real one than the gap without."], "caution": "Some of these results are doubtful; see the notes after them.", "structure": {"cell": {"a": 6.3, "c": 12.602}, "sites": [["Zr", "8c", 0, 0, 0.2459], ["Pt", "8d", 0.2382, 0.25, 0.125], ["Al", "4a", 0, 0, 0], ["Sb", "4b", 0, 0, 0.5]], "relaxed_in": "r²SCAN", "starting_structure": "a calculated one from the Open Quantum Materials Database"}, "values": {"net_doping_per_cm3": [1e+18, 1e+19, 1e+20, 1e+21], "seebeck_coefficient_microvolt_per_K": {"300 K": [-550, -357, -189, -56], "600 K": [-666, -468, -276, -107], "900 K": [-716, -524, -328, -148]}, "seebeck_coefficient_with_scattering_by_density_of_states_microvolt_per_K": {"300 K": [-443, -248, -97, -33], "600 K": [-573, -376, -196, -69], "900 K": [-642, -448, -257, -99]}, "seebeck_coefficient_by_axis_microvolt_per_K": {"a": {"300 K": [-548, -354, -188, -64], "600 K": [-671, -474, -282, -117], "900 K": [-724, -533, -337, -157]}, "c": {"300 K": [-556, -362, -192, -36], "600 K": [-655, -457, -262, -83], "900 K": [-696, -503, -306, -124]}}, "conductivity_over_relaxation_time_1e18_per_ohm_m_s": {"300 K": [0.028, 0.28, 2.8, 25], "600 K": [0.027, 0.27, 2.7, 24], "900 K": [0.025, 0.25, 2.5, 23]}, "conductivity_over_relaxation_time_by_axis_1e18_per_ohm_m_s": {"a": {"300 K": [0.029, 0.29, 2.8, 27], "600 K": [0.027, 0.27, 2.7, 26], "900 K": [0.027, 0.27, 2.6, 26]}, "c": {"300 K": [0.028, 0.28, 2.8, 23], "600 K": [0.026, 0.26, 2.6, 20], "900 K": [0.023, 0.22, 2.2, 18]}}, "undoped_seebeck_coefficient_microvolt_per_K": {"900 K": -349}, "undoped_seebeck_coefficient_with_scattering_by_density_of_states_microvolt_per_K": {"900 K": -496}, "undoped_seebeck_coefficient_by_axis_microvolt_per_K": {"a": {"900 K": -317}, "c": {"900 K": -432}}, "undoped_conductivity_over_relaxation_time_1e18_per_ohm_m_s": {"900 K": 0.003}, "undoped_conductivity_over_relaxation_time_by_axis_1e18_per_ohm_m_s": {"a": {"900 K": 0.0033}, "c": {"900 K": 0.0025}}, "undoped_carriers_of_each_sign_per_cm3": {"900 K": 8.2e+16}, "fermi_level_above_the_conduction_band_bottom_eV": {"300 K": [-0.09, -0.03, 0.05, 0.2], "600 K": [-0.25, -0.13, 0.0, 0.18], "900 K": [-0.44, -0.26, -0.07, 0.16]}, "conductivity_mass_in_electron_masses": {"300 K": [0.99, 0.99, 1.0, 1.1], "600 K": [1.0, 1.0, 1.1, 1.2], "900 K": [1.1, 1.1, 1.1, 1.2]}, "seebeck_mass_in_electron_masses": {"300 K": [1.6, 1.6, 1.9, 1.9], "600 K": [1.9, 1.9, 1.9, 2.0], "900 K": [2.0, 2.0, 2.0, 2.0]}, "highest_power_factor_over_relaxation_time_1e10_W_per_m_K2_s": {"300 K": 12, "600 K": 30, "900 K": 51}, "doping_at_that_power_factor_per_cm3": {"300 K": 3e+20, "600 K": 5e+20, "900 K": 1e+21}, "seebeck_coefficient_at_that_power_factor_microvolt_per_K": {"300 K": -123, "600 K": -150, "900 K": -148}, "gap_of_these_bands_eV": 1.33}, "ground_state": {"method": "r²SCAN", "program": "dft", "energy_above_hull_meV_per_atom": 0, "magnetic_order": "none"}, "notes_on_the_results": {"notes": ["The bands are r²SCAN's, corrected by a fit to HSE06's own levels at 35 k-points. Near the edges the fit misses a point that is left out of it by about 3 meV, on average.", "The bands have a gap of 1.33 eV, against a gap of 1.11 eV in r²SCAN with spin–orbit coupling.", "Within 0.3 eV of their bottom, the conduction bands have minima at Γ (one valley) and at the zone-boundary point k = (0, 0, 1) (one valley, shared by 2 bands, 0.05 eV higher). Here k is in the reciprocal axes of the conventional cell. Valleys with a barrier of under 15 meV between them count as one.", "The undoped values hang on the gap, and the coefficient above all on the assumption that electrons and holes have the same relaxation time. At 900 K they hold only for a perfect crystal, since a real one's defects can outnumber so few carriers. At 300 and 600 K the gap is too wide for the sums to give them.", "The highest power factor is sought among the dopings of 10¹⁷ to 10²¹ per cm³ that give the coefficient the carriers' own sign, and leave the Fermi level within 0.5 eV of the gap. At 900 K it is still rising at one of those limits."]}, "run_times": {"this_property": ["r²SCAN+SOC single point with band energies, 4 runs (12 atoms, 36 k-points): from 7 s (bands at 9 k-points) to 73 s (bands at 73 k-points) on 16 vCPUs, summing to 1.9 min.", "r²SCAN+SOC single point with band energies (12 atoms, 36 k-points, bands at 5 k-points): 26 s on 4 vCPUs (Intel Xeon).", "Gaussian-process model of a hybrid's correction to the bands, 3 runs: 1 to 2 s each on 4 vCPUs (AMD EPYC), summing to 5 s.", "HSE06+SOC single point with band energies, 2 runs (12 atoms, 16 k-points, light settings): 99 s (bands at 12 k-points) and 2.1 min (bands at 18 k-points) on 16 vCPUs (AMD EPYC).", "BoltzTraP2, band interpolation and Boltzmann transport (12 atoms, 28 bands, 110 irreducible k-points): 7 s on 4 vCPUs (AMD EPYC).", "BoltzTraP2, band interpolation and search for valleys (12 atoms, 28 bands, 110 irreducible k-points): 3 s on 4 vCPUs (AMD EPYC).", "Together these used 93 vCPU-minutes."]}}